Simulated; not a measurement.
{"what": "The passage of one Ru atom through monolayer 1H-WS₂ with a vacancy of one W and all its six S neighbours.", "series": ["Metals through monolayer 1H-WS₂ with a vacancy of one W and all its six S neighbours (the metal changes)", "Ru through openings in monolayer 1H-WS₂ (the opening changes)"], "method": "Plane-wave PAW DFT in our DFT code, with a smooth cutoff about 450 eV, Gaussian smearing of 0.01 eV, a dipole correction and a search for lower electronic states at each minimum and top. Structures, and every value that names no other method, are from r²SCAN+rVV10 on Γ alone, at its own lattice constant. The values of HSE06+rVV10, rev-vdW-DF2, RPBE are single points at those structures, and not their own minima or saddles. HSE06's rVV10 has our DFT code's own fitted damping. RPBE has no dispersion. Each value under energies includes the change that r²SCAN+rVV10 gave on a Γ-centred 3×3 k-mesh. The periodic cell is neutral, with one guest, and the sheet free-standing, with no substrate, metal film or field. Energies are static, with no zero-point or thermal terms, and with collinear spin and no spin–orbit coupling.", "search": "The learned potential PET-MAD-S 1.6 proposed the structures: it dropped the atom on up to ten spots of each face (or of one, where they're alike) and put it at 16 random places in the sheet, all within 3.8 Å of the defect's middle, and relaxed 1 way through, of which 1 had its minima relaxed in DFT. The minima and tops given here were then relaxed in r²SCAN+rVV10, with every atom free and the cell fixed, the tops by a climbing elastic band. The atom was also dropped into the widest channel in r²SCAN+rVV10 itself. The path is the lowest over all those hops, which may be joined through copies by symmetry. Hops that looked far lower than the highest weren't climbed. No path was tried on which the atom stays behind in place of one of the sheet's, so a lower route may exist. The landings and the path were chosen on the coarser k-mesh. In choosing the deepest minimum, one more within 0.15 eV of the lowest was also compared on the finer one.", "lab_check": "The barriers are unchecked, as we found no measured one for a metal's passage through a known opening. Against related measurements, mostly on supported sheets or bulk crystals, r²SCAN+rVV10 missed two of our marks. Taking a top under the free atom's energy plus 0.3 eV as passable, it gave 4 of 5 reported outcomes (3 of them inferred with DFT's help), but not the only one that was blocked, Au at bilayer silica. For K on graphene it gave a binding 46% (0.46 eV) stronger, and a height just over 7% lower, than those on graphite, against marks of 25% and 7%. It met our marks on 6 bond lengths in graphene's holes (1.2% off on average; 4 are EXAFS fits of N-doped carbon powders) and on adatoms' sites and magnetism (5 of 6 right, but not Co's site).", "known_errors": "The search can miss a lower path or minimum. A second one, with other random starts and twice the effort, moved 5 of 58 random cases' barriers by over 0.1 eV: one down by 0.4 eV (53%), and four up by 8 to 14%. Another learned potential led DFT to a barrier over 0.1 eV lower in 2 of 27 (by 4 to 5%), and to such a deeper minimum in 1 of 28 (by 7% of its binding). Cells about twice as large moved 10 barriers by 0.05 eV on average (1.5% of their mean, but 45% of the smallest), and their binding energies by up to 7%, though the cases that depend most on the k-mesh weren't among them. In 4 cases VASP, on the same structures, differed by up to 0.02 eV in the barrier (at most 8%) and up to 0.13 eV in the binding energy (29% of that one).", "definitions": "A minimum counts if the guest has pulled none of the sheet's atoms from its place and lies within 4.6 Å of the defect's axis, or else only where no other was found. A landing is the lowest such one that an atom dropped from that side relaxed into, which can lie within the sheet, or at which the proposed paths stopped at over 2.1 Å from the middle on that side, if the way from there has the same top. A barrier is the path's top over that landing, so it leaves out the energy to get away again afterwards. The binding energy is the free atom's and the empty sheet's, less that of the deepest minimum that counts, which needn't lie on the path. A height is over the sheet's middle plane, as that lies about the atom. The solid metal is hcp Ru.", "empty_sheet": {"cell": "W26S48", "unstrained_lattice_constant_A": 3.17, "faces_are_alike": true, "widest_straight_channel_radius_to_the_nuclei_A": 3.11, "cell_moment_muB": {"r²SCAN+rVV10": 4.0, "HSE06+rVV10": 4.0, "rev-vdW-DF2": 2.0, "RPBE": 4.0}, "highest_filled_and_lowest_empty_level_from_the_upper_vacuum_eV": {"r²SCAN+rVV10": [-5.6, -5.21], "HSE06+rVV10": [-5.9, -5.0]}, "about": "This is the lowest form that was found from starts near the plain cut. One whose atoms have hopped to other sites could be lower.", "largest_move_as_the_opening_relaxed_A": 0.34}, "free_atom_moment_muB": {"r²SCAN+rVV10": 4.0, "HSE06+rVV10": 4.0, "rev-vdW-DF2": 4.0, "RPBE": 4.0}, "outcome": "From above the atom relaxes as far as it does from below, so no barrier was found on the way in. What holds it back is the depth of its minimum. In r²SCAN+rVV10 the opening holds the atom 4.9 eV more tightly than the perfect sheet does, so getting away costs more than passing.", "energies": {"barrier_from_above_eV": {"r²SCAN+rVV10": 0.0}, "binding_energy_eV": {"r²SCAN+rVV10": 7.44, "HSE06+rVV10": 6.77, "rev-vdW-DF2": 7.93, "RPBE": 7.01}, "deepest_minimum_over_the_solid_metal_eV": {"r²SCAN+rVV10": -0.77}, "deepest_minimum_over_an_adatom_on_the_perfect_sheet_eV": {"r²SCAN+rVV10": -4.92, "HSE06+rVV10": -4.55, "rev-vdW-DF2": -5.06, "RPBE": -5.09}}, "agreement": {"binding_energy": "The 4 functionals span 1.16 eV (16% of r²SCAN+rVV10's value), and agree on the sign."}, "landing_from_above": {"height_A": -0.0, "nearest_neighbours_A": {"W": [2.91, 2.91, 2.95, 2.95, 2.96, 2.96]}, "guest_hirshfeld_moment_muB": 1.88, "guest_bader_charge_e": -0.2, "largest_move_of_a_sheet_atom_A": 0.27, "cell_moment_muB": {"r²SCAN+rVV10": 2.0, "HSE06+rVV10": 2.0, "rev-vdW-DF2": 2.0, "RPBE": 2.0}, "highest_filled_and_lowest_empty_level_from_the_upper_vacuum_eV": {"r²SCAN+rVV10": [-5.68, -5.41], "HSE06+rVV10": [-5.94, -5.42]}}, "structures": {"about": "Cartesian positions in Å, from r²SCAN+rVV10, of the guest and of 24 of the sheet's atoms about its way.", "cell": [[14.265, 8.236, 0.0], [-14.265, 8.236, 0.0], [0.0, 0.0, 17.0]], "empty": ["W 3.11 -0.20 0.00", "S 4.69 -0.93 1.57", "S 4.69 -0.93 -1.57", "S -2.88 1.66 1.50", "S -2.88 1.66 -1.50", "W -1.35 2.82 0.00", "S -1.54 4.54 1.58", "S -1.54 4.54 -1.58", "W 1.37 2.82 0.00", "S 2.90 1.68 1.51", "S 2.90 1.68 -1.51", "S 1.55 4.55 1.58", "S 1.55 4.55 -1.58", "W -1.76 -2.60 0.00", "S -0.01 -3.35 1.51", "S -0.01 -3.35 -1.51", "W 1.73 -2.59 0.00", "S 3.15 -3.60 1.57", "S 3.15 -3.60 -1.57", "S -3.16 -3.61 1.58", "S -3.16 -3.61 -1.58", "S -4.70 -0.94 1.58", "S -4.70 -0.94 -1.58", "W -3.11 -0.24 0.00"], "landing_from_above": ["Ru 0.00 0.02 0.00", "W 2.91 -0.06 0.00", "S 4.59 -0.88 1.54", "S 4.59 -0.88 -1.54", "S -2.97 1.73 1.55", "S -2.97 1.73 -1.55", "W -1.38 2.63 0.00", "S -1.54 4.44 1.56", "S -1.54 4.44 -1.56", "W 1.38 2.63 0.00", "S 2.97 1.73 1.55", "S 2.97 1.73 -1.55", "S 1.54 4.44 1.56", "S 1.54 4.44 -1.56", "W -1.52 -2.53 0.00", "S 0.00 -3.46 1.56", "S 0.00 -3.46 -1.56", "W 1.51 -2.53 0.00", "S 3.06 -3.56 1.54", "S 3.06 -3.56 -1.54", "S -3.06 -3.56 1.55", "S -3.06 -3.56 -1.55", "S -4.59 -0.88 1.54", "S -4.59 -0.88 -1.54", "W -2.91 -0.07 0.00"]}, "run_times": ["relaxation with r²SCAN+rVV10 in our DFT code (3 atoms): 5 s on 8 vCPUs (AMD EPYC).", "starting structures, relaxed by the learned potential PET-MAD-S 1.6 (74 atoms): 61 s on 4 vCPUs (AMD EPYC).", "r²SCAN+rVV10 relaxations in our DFT code, with searches for lower electronic states, 25 runs (74 to 75 atoms): 188 to 836 s each on 16 vCPUs (AMD EPYC).", "a search for resting places and paths, by the learned potential PET-MAD-S 1.6 (75 atoms): 216 s on 8 vCPUs (Intel Xeon).", "single points in our DFT code, with searches for lower electronic states, by r²SCAN+rVV10, rev-vdW-DF2, RPBE, 4 runs (1 to 75 atoms): 30 to 1,283 s each on 16 vCPUs (AMD EPYC, Intel Xeon 6975P-C).", "HSE06+rVV10 single point in our DFT code, started from r²SCAN+rVV10's, with searches for lower electronic states, 3 runs (1 to 75 atoms): 26 to 80 s each on one H200.", "r²SCAN+rVV10 relaxation of the solid metal in our DFT code (2 atoms): 10 s on 8 vCPUs (AMD EPYC)."]}